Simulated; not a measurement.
{"formula": "Rh2CuB", "space_group": "Cmcm", "property": "orbital make-up of the electronic states", "method": {"name": "r²SCAN, with Löwdin's projections of the states", "program": "our DFT code", "known_error": "In our tests on 61 crystals, our DFT code and VASP agreed within 0.05 eV on a centre and 1 point on a share nine times in ten, but another choice of orbitals often changes a share by 10 to 60% of itself, and typically moves a centre by 0.1 eV, or by 0.3 for an early metal's d and 0.7 for a metal's p."}, "notes": ["Our DFT code projects the states on free atoms' orbitals, made orthogonal by Löwdin's method, and our own script averages over energy, so counts and shares are approximate.", "A shell's centre is the mean energy of the middle 80% of its filled states, over all its element's atoms, and its marks are the means around their 10% and 90% points. Its count includes its share of the bonds, so a formally empty shell has one too.", "Energies are from the Fermi level, and states are counted down to −12 eV, or −17 for B 2p. A shell may have gaps between its marks, so its centre is a mean and needn't be a level. Weight in a distant band can pull a mark far out, and the centre too.", "Densities of states are of both spins, and are converged to about 5%, except beside narrow peaks and in dips. Those at the Fermi level are averaged over about 0.1 eV, so beside a steep edge they take in its tail.", "The rest of the states lies in shells that aren't named, such as most elements' outer s, or in no orbital, as between the atoms. Most metals' empty p shells aren't projected on, so their neighbours' counts and shares take in part of that weight."], "values": {"filled_shells": {"Rh 4d": {"electrons_per_atom": 8.2, "centre_eV": -2.96, "lower_mark_eV": -5.8, "upper_mark_eV": -0.6}, "Cu 3d": {"electrons_per_atom": 9.7, "centre_eV": -2.46, "lower_mark_eV": -4.0, "upper_mark_eV": -1.0}, "B 2p": {"electrons_per_atom": 2.3, "centre_eV": -4.64, "lower_mark_eV": -6.5, "upper_mark_eV": -1.6}}, "states_at_the_fermi_level_per_eV_per_atom": 0.67, "mean_states_per_eV_per_atom_in_ranges_from_the_fermi_level": {"−1.5 to 0 eV": 1.13, "−0.3 to 0 eV": 0.76, "0 to 0.3 eV": 0.51, "0 to 1.5 eV": 0.33}, "shares_at_the_fermi_level_percent": {"Rh 4d": 77, "Cu 3d": 13, "B 2p": 4, "the rest": 7}, "states_at_the_fermi_level_per_eV_per_atom_of_its_element": {"Rh 4d": 1.02, "Cu 3d": 0.34, "B 2p": 0.1}}, "structure": {"cell": {"a": 2.871, "b": 11.455, "c": 5.616}, "sites": [["Rh", "8f", 0, 0.1476, 0.0053], ["Cu", "4c", 0, 0.4991, 0.25], ["B", "4c", 0, 0.2919, 0.25]], "relaxed_in": "r²SCAN", "starting_structure": "a calculated one from the Alexandria database"}, "ground_state": {"method": "r²SCAN", "program": "our DFT code", "energy_above_hull_meV_per_atom": 0, "magnetic_order": "none"}, "notes_on_the_results": {"notes": ["Within 1.5 eV of the Fermi level the density of states, per eV and atom and averaged over about 0.1 eV, is highest (1.52) at −1.00 eV. Within 1.5 eV of the Fermi level it is lowest (0.21) at +0.90 eV."]}, "run_times": {"this_property": ["Our DFT code, r²SCAN single point with density of states (8 atoms, 1,183 k-points, 6,348-point k-mesh for the density of states): 35 s on 16 vCPUs (AMD EPYC)."]}}